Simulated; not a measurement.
{"series": "P2* → 2 P*, on the clean faces of conductors", "what_changes": "the face", "about": "These values are gathered from the members' own records, and the series may have further members that aren't given here. A pair of members is compared in the methods that have both. The methods disagree on it if two put it in opposite orders, each by more than any stated margin, and it's otherwise too close to tell if one is within that margin. Signs are counted likewise. A percentage is null where the mean size is within the margin. Agreement between methods doesn't show that they're right.", "quantities": [{"quantity": "the reaction's energy, in eV", "methods_and_checks": ["Plane-wave PAW DFT. rev-vdW-DF2 made the structures and vibrations, from starts that learned potentials proposed, and r²SCAN+rVV10, optB88-vdW and RPBE are single points on those structures. optB88-vdW is close kin to rev-vdW-DF2, so their agreement shows little, and RPBE has no dispersion, so it binds large fragments too weakly. A star marks what is adsorbed. Each fragment is alone in its cell on a clean face, where a film that grows is crowded and rough. Energies are electronic, with no zero-point energy unless they say so. Against 9 binding energies of H, O and small molecules on Ru, Rh and Ir, derived from measurements, the mean absolute error was 0.33 eV (29% of the mean size) in rev-vdW-DF2, 0.49 (43%) in r²SCAN+rVV10, 0.33 (29%) in optB88-vdW and 0.29 (25%) in RPBE. In rev-vdW-DF2, all of them were too strong. RPBE's error is mostly that of NH₃ and two alkanes, which it binds too weakly or not at all. In rev-vdW-DF2, 7 differences between them of over 0.2 eV (0.61 on average) were 25% off, and 100% had the right sign. So rev-vdW-DF2 missed our pass mark (0.2 eV and 25%, with differences under 50% off and 85% right in sign). Trends between faces are barely tested. No measured case had a halogen, a precursor or a large ligand, or was on Mo or a compound. No measured case had B, Si, P, a bare cluster or a C–C scission, and the error in an energy of formation grows with each atom."], "members": [{"member": "Al₃Sc(111)", "rev-vdW-DF2": -0.55, "r²SCAN+rVV10": -0.92, "optB88-vdW": -0.64, "RPBE": -0.54}, {"member": "Al₃Ta(110)", "rev-vdW-DF2": 0.24, "r²SCAN+rVV10": 0.4, "optB88-vdW": 0.19, "RPBE": 0.22}, {"member": "Al₃Ti(110)", "rev-vdW-DF2": 0.19, "r²SCAN+rVV10": 0.23, "optB88-vdW": 0.04, "RPBE": 0.2}, {"member": "C54-TiSi₂(111)", "rev-vdW-DF2": -0.16, "r²SCAN+rVV10": -0.24, "optB88-vdW": -0.17, "RPBE": -0.2}, {"member": "CoAl(110)", "rev-vdW-DF2": -0.78, "r²SCAN+rVV10": -0.8, "optB88-vdW": -0.76, "RPBE": -0.72}, {"member": "CoSi₂(111)", "rev-vdW-DF2": 0.27, "r²SCAN+rVV10": 0.35, "optB88-vdW": 0.2, "RPBE": 0.24}, {"member": "CsCl-type RuSi(110)", "rev-vdW-DF2": 0.05, "r²SCAN+rVV10": 0.07, "optB88-vdW": -0.02, "RPBE": 0.18}, {"member": "Ir(111)", "rev-vdW-DF2": -1.22, "r²SCAN+rVV10": -1.32, "optB88-vdW": -1.22, "RPBE": -1.13}, {"member": "Ir(211)", "note": "P2* has a pose 0.81 eV lower in rev-vdW-DF2 that counts as broken, though its P–P distance is only 3.10 Å, so its energy depends on where a bond is taken to end.", "rev-vdW-DF2": -1.47, "r²SCAN+rVV10": -1.64, "optB88-vdW": -1.42, "RPBE": -1.46}, {"member": "IrAl(110)", "note": "P2* has P and P 2.72 Å apart, well beyond a single bond, so they're neighbours with at most a weak bond, and parting them may be no more than a hop.", "rev-vdW-DF2": -0.06, "r²SCAN+rVV10": -0.14, "optB88-vdW": -0.04, "RPBE": -0.1}, {"member": "IrSi(011)", "rev-vdW-DF2": 0.57, "r²SCAN+rVV10": 0.16, "optB88-vdW": 0.74, "RPBE": 0.43}, {"member": "MnP-type RhSi(011)", "rev-vdW-DF2": -0.11, "r²SCAN+rVV10": -0.36, "optB88-vdW": -0.05, "RPBE": -0.27}, {"member": "Mo(110)", "rev-vdW-DF2": -1.41, "r²SCAN+rVV10": -1.59, "optB88-vdW": -1.4, "RPBE": -1.4}, {"member": "Mo(321)", "rev-vdW-DF2": -1.56, "r²SCAN+rVV10": -1.67, "optB88-vdW": -1.49, "RPBE": -1.42}, {"member": "Mo₃Si(110)", "note": "P2* is 0.37 eV higher in rev-vdW-DF2 in the lowest pose found with no bond past the usual limit.", "rev-vdW-DF2": -0.24, "r²SCAN+rVV10": -0.32, "optB88-vdW": -0.22, "RPBE": -0.25}, {"member": "NbSi₂(10-12)", "note": "P2* moves an atom of the slab by 1.09 Å, so it doesn't simply lie on the face as that was cut.", "rev-vdW-DF2": -0.13, "r²SCAN+rVV10": -0.14, "optB88-vdW": -0.12, "RPBE": -0.28}, {"member": "NiAl(110)", "rev-vdW-DF2": -0.55, "r²SCAN+rVV10": -0.63, "optB88-vdW": -0.57, "RPBE": -0.46}, {"member": "NiSi(111)", "rev-vdW-DF2": -0.66, "r²SCAN+rVV10": -0.76, "optB88-vdW": -0.61, "RPBE": -0.58}, {"member": "PtSi(011)", "rev-vdW-DF2": 0.6, "r²SCAN+rVV10": 0.8, "optB88-vdW": 0.58, "RPBE": 0.77}, {"member": "Rh(111)", "note": "P2* has a pose 0.76 eV lower in rev-vdW-DF2 that counts as broken, though its P–P distance is only 3.11 Å, so its energy depends on where a bond is taken to end.", "rev-vdW-DF2": -0.96, "r²SCAN+rVV10": -1.04, "optB88-vdW": -0.99, "RPBE": -0.87}, {"member": "Rh(211)", "note": "P2* has a pose 0.93 eV lower in rev-vdW-DF2 that counts as broken, though its P–P distance is only 3.03 Å, so its energy depends on where a bond is taken to end.", "rev-vdW-DF2": -1.49, "r²SCAN+rVV10": -1.59, "optB88-vdW": -1.47, "RPBE": -1.5}, {"member": "RhAl(110)", "note": "P2* has P and P 2.50 Å apart, well beyond a single bond, so they're neighbours with at most a weak bond, and parting them may be no more than a hop.", "rev-vdW-DF2": 0.32, "optB88-vdW": 0.23, "RPBE": 0.33}, {"member": "Ru(10-15)", "rev-vdW-DF2": -1.78, "r²SCAN+rVV10": -1.91, "optB88-vdW": -1.75, "RPBE": -1.77}, {"member": "RuAl(100)", "rev-vdW-DF2": -1.13, "r²SCAN+rVV10": -1.29, "optB88-vdW": -1.07, "RPBE": -1.24}, {"member": "TaSi₂(10-12)", "note": "P2* moves an atom of the slab by 1.08 Å, so it doesn't simply lie on the face as that was cut.", "rev-vdW-DF2": -0.11, "r²SCAN+rVV10": -0.11, "optB88-vdW": -0.11, "RPBE": -0.25}, {"member": "tetragonal MoSi₂(112)", "note": "P2* moves distant atoms of the slab by up to 0.49 Å, so its energy may include a change of the face itself. P* moves distant atoms of the slab by up to 0.44 Å, so its energy may include a change of the face itself.", "rev-vdW-DF2": -0.23, "r²SCAN+rVV10": -0.27, "optB88-vdW": -0.26, "RPBE": -0.25}, {"member": "tetragonal WSi₂(112)", "note": "P2* moves distant atoms of the slab by up to 0.47 Å, so its energy may include a change of the face itself. P* moves distant atoms of the slab by up to 0.41 Å, so its energy may include a change of the face itself.", "rev-vdW-DF2": -0.29, "r²SCAN+rVV10": -0.33, "optB88-vdW": -0.32, "RPBE": -0.31}, {"member": "γ-TiAl(110)", "rev-vdW-DF2": 0.13, "r²SCAN+rVV10": 0.11, "optB88-vdW": 0.12, "RPBE": 0.16}, {"member": "δ-Ni₂Si(100)", "note": "P* moves an atom of the slab by 0.76 Å, so it doesn't simply lie on the face as that was cut.", "rev-vdW-DF2": -0.56, "r²SCAN+rVV10": -0.53, "optB88-vdW": -0.57, "RPBE": -0.84}, {"member": "θ-CuAl₂(001)", "note": "P2* moves distant atoms of the slab by up to 0.43 Å, so its energy may include a change of the face itself.", "rev-vdW-DF2": -1.22, "r²SCAN+rVV10": -1.43, "optB88-vdW": -1.21, "RPBE": -1.29}]}, {"quantity": "the barrier, as the rise from the reactants to the highest of them, the top and the products, in eV", "methods_and_checks": ["Plane-wave PAW DFT. rev-vdW-DF2 made the structures and vibrations, from starts that learned potentials proposed, and r²SCAN+rVV10, optB88-vdW and RPBE are single points on those structures. optB88-vdW is close kin to rev-vdW-DF2, so their agreement shows little, and RPBE has no dispersion, so it binds large fragments too weakly. A star marks what is adsorbed. Each fragment is alone in its cell on a clean face, where a film that grows is crowded and rough. Energies are electronic, with no zero-point energy unless they say so. Against 15 barriers of small molecules on Ru, Rh, Ir and NiAl, derived from measurements (three are those of functionals that match molecular beams, one of them RPBE), the mean absolute error was 0.41 eV (46% of the mean size) in rev-vdW-DF2, 0.50 (55%) in r²SCAN+rVV10, 0.35 (39%) in optB88-vdW and 0.16 (18%) in RPBE. On average rev-vdW-DF2 put the 7 from the gas 0.56 eV (77%) too low, the 5 splittings on the surface 0.29 eV (31%) too low and the 3 recombinations 0.28 eV (22%) too high. In rev-vdW-DF2, 29 differences between them of over 0.2 eV (0.87 on average) were 58% off, and 86% had the right sign. So rev-vdW-DF2 missed our pass mark (0.2 eV and 25%, with differences under 50% off and 85% right in sign). RPBE met it. Trends between faces are barely tested. No measured case had a halogen, a precursor or a large ligand, or was on Mo or a silicide. No measured case had B, Si, P, a bare cluster or a C–C scission, and the error in an energy of formation grows with each atom."]}]}